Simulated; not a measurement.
{"step": "COH* → CO* + H*", "face": "TaSi₂(10-12)", "about": "Part of a network of reactions for the thermal atomic layer deposition of TaSi2 on itself. The slab was cut from the crystal at rev-vdW-DF2's lattice (a = 4.800, c = 6.586 Å), and is 7.6 Å thick, with its lowest 52% of atoms held and Si outermost. In rev-vdW-DF2 it had the lowest surface energy of 24 endings of 6 low-index faces that aren't polar, each in its smallest cell, at chemical potentials midway between those of the film's equilibria with its two neighbouring solids. In rev-vdW-DF2's tests of this slab with Cl, CO and an adatom, a finer k-mesh than the energies' moved an energy of adsorption by up to 0.009 eV (0.6%), a wider cell (where the site was the same) by 0.01 eV (0.7%), and more held layers by 0.06 eV (3.8%), where the percentages are of those energies' mean size.", "method": "Plane-wave PAW DFT in our DFT code. rev-vdW-DF2 made the structures and vibrations, from starts that learned potentials proposed, and r²SCAN+rVV10, optB88-vdW and RPBE are single points on those structures. optB88-vdW is close kin to rev-vdW-DF2, so their agreement shows little, and RPBE has no dispersion, so it binds large fragments too weakly. A star marks what is adsorbed. Each fragment is alone in its cell on a clean face, where a film that grows is crowded and rough. Energies are electronic, with no zero-point energy unless they say so. The slab is Ta27Si60, with its lowest 45 atoms held, in a cell of 1.53 nm² by 22.5 Å, with a dipole correction. Its k-mesh is 2×2 shifted for structures and 3×3 shifted for energies, which are extrapolated from a Gaussian smearing of 0.2 eV. Each energy had a search for lower electronic states. rev-vdW-DF2's also tested for a magnet, and the other methods have spin only where it found one. Wavenumbers are with the slab held still, so by the reduced mass the stretch of a bond to one of its atoms is too low, by up to about half where that atom is much the lighter. Reactants and products are each at their lowest found, and apart, from runs that aren't among those timed here. Atoms count as bonded within 1.22 times the sum of their covalent radii plus 0.1 Å, and hollows of different stacking aren't told apart.", "search": "The learned potential PET-MAD began 18 scans and 40 guesses with the bonds half made, and refined the lowest, which it also tried at 24 other places. Another learned potential climbed from 32 copies of the lowest tops. DFT tried 1 of the lowest paths, and a lower one may exist. Moves between sites and conformers are taken to be faster than the step. One calculator jumped between all these structures, which is the likely cause of any warning on its trajectory's energy.", "known_errors": ["Against 15 barriers of small molecules on Ru, Rh, Ir and NiAl, derived from measurements (three are those of functionals that match molecular beams, one of them RPBE), the mean absolute error was 0.41 eV (46% of the mean size) in rev-vdW-DF2, 0.50 (55%) in r²SCAN+rVV10, 0.35 (39%) in optB88-vdW and 0.16 (18%) in RPBE. On average rev-vdW-DF2 put the 7 from the gas 0.56 eV (77%) too low, the 5 splittings on the surface 0.29 eV (31%) too low and the 3 recombinations 0.28 eV (22%) too high. In rev-vdW-DF2, 29 differences between them of over 0.2 eV (0.87 on average) were 58% off, and 86% had the right sign. So rev-vdW-DF2 missed our pass mark (0.2 eV and 25%, with differences under 50% off and 85% right in sign). RPBE met it. Trends between faces are barely tested. No measured case had a halogen, a precursor or a large ligand, or was on Mo or a silicide.", "A random 162 steps were searched again on PET-MAD alone, about three times as hard and from another seed. In rev-vdW-DF2 its top was over 0.1 eV lower (about 14% of a typical barrier) in 24, and that much higher in 11. Only 10 of the lower ones were converged saddles that lead to the products, and those were at most 0.5 eV lower.", "As a test of the program alone, VASP made r²SCAN+rVV10 single points on the same structures for 1099 steps of smaller fragments without spin. Its barriers differed from our DFT code's by a mean 0.004 eV (0.6% of their mean size), and by at most 0.03."], "outcome": "The top is a saddle that was converged on DFT's forces, with a negative curvature along its mode. DFT relaxations from its two sides gave the structures before and after it. Those could stop at 0.05 eV/Å, so either may be a shelf and no true minimum.", "top_above_the_reactants_eV": {"rev-vdW-DF2": 0.47, "r²SCAN+rVV10": 0.5, "optB88-vdW": 0.48, "RPBE": 0.6, "range": "0.13 eV, 25% of their mean size (0.03 eV without RPBE)"}, "reaction_energy_eV": {"rev-vdW-DF2": -0.76, "r²SCAN+rVV10": -0.86, "optB88-vdW": -0.79, "RPBE": -0.92, "range": "0.16 eV, 19% of their mean size (0.10 eV without RPBE)", "signs": "agree"}, "rates": {"about": "By transition-state theory, at kT/h over the highest in free energy of the top and the two sides, with no tunnelling, diffusion or count of equivalent paths. Where two fragments meet, a constant is per site, and is to be multiplied by both coverages. The adsorbate's atoms vibrate harmonically on a rigid slab, with imaginary modes and those under 50 cm⁻¹ raised to that, which understates the entropy of what is loosely bound.", "°C": [200, 300, 400], "forward": {"rev-vdW-DF2_zero_point_change_to_the_top_eV": -0.16, "rev-vdW-DF2_prefactor_over_the_top_at_300_°C_per_s": "3.1e+12", "log10_rate_constant_per_s": {"rev-vdW-DF2": [9.2, 9.8, 10.2], "r²SCAN+rVV10": [8.9, 9.6, 10.0], "optB88-vdW": [9.2, 9.8, 10.2], "RPBE": [7.9, 8.7, 9.3], "range": [1.3, 1.1, 0.9], "range_without_RPBE": [0.3, 0.2, 0.2]}}, "backward": {"rev-vdW-DF2_zero_point_change_to_the_top_eV": -0.07, "rev-vdW-DF2_prefactor_over_the_top_at_300_°C_per_s": "7.1e+11", "log10_rate_constant_per_s": {"rev-vdW-DF2": [-0.6, 1.6, 3.2], "r²SCAN+rVV10": [-1.8, 0.6, 2.3], "optB88-vdW": [-0.9, 1.3, 2.9], "RPBE": [-3.6, -0.9, 1.0], "range": [3.0, 2.5, 2.2], "range_without_RPBE": [1.2, 1.0, 0.9]}}}, "in_rev-vdW-DF2": {"apart": {"COH*": "C to 1 Si and 2 Ta", "CO*": "C to 1 Ta", "H*": "H to 1 Si and 1 Ta"}, "along_the_path": {"before": {"eV_against_the_top_on_the_structures_mesh": -0.33, "parting_O2–H3_Å": 0.99, "bonded": "C to 1 Si and 2 Ta; O to 1 Ta"}, "top": {"eV_against_the_top_on_the_structures_mesh": 0.0, "parting_O2–H3_Å": 1.29, "bonded": "C to 1 Si and 2 Ta; O to 1 Ta; H to 1 Si"}, "after": {"eV_against_the_top_on_the_structures_mesh": -0.94, "parting_O2–H3_Å": 2.72, "bonded": "C to 1 Si and 2 Ta; O to 1 Ta; H to 1 Si"}}, "at_the_top": {"bonds_to_the_slab_Å": {"C1–Si(s)": [1.87], "C1–Ta(s)": [2.15, 2.25], "O2–Ta(s)": [2.35], "H3–Si(s)": [1.77]}, "own_bonds_Å": {"C1–O2": 1.34}, "bader_charge_e": -1.56, "bader_charges_e": {"C1": -0.67, "O2": -1.03, "H3": 0.13}, "work_function_eV": {"clean": 4.94, "with_it": 4.96}, "d_band_centre_of_the_bonded_atoms_when_clean_eV": 0.59, "largest_move_of_a_slab_atom_Å": 0.38, "wavenumbers_cm-1": "1283i 213 296 379 457 529 856 1067 1198", "structure_Å": "C1 0.00 0.00 0.09; O2 1.01 0.20 0.95; H3 1.66 1.29 0.74; Ta(s) -1.15 0.85 -1.51; Ta(s) 1.82 -0.33 -1.19; Si(s) -0.80 -1.66 -0.22; Si(s) 2.68 2.29 -0.31"}}, "run_times": ["a search for a fragment's poses with the learned potential PET-MAD (90 atoms): 194 s on 16 vCPUs (AMD EPYC).", "a search for a step's saddles with the learned potential PET-MAD (90 atoms): 856 s on 16 vCPUs (AMD EPYC).", "rev-vdW-DF2 search for a saddle and its ends in our DFT code, with the learned potential PET-MAD choosing the steps (90 atoms): 557 s on 16 vCPUs (AMD EPYC).", "rev-vdW-DF2 relaxation of a slab in our DFT code (87 atoms): 36 s on 16 vCPUs (AMD EPYC).", "rev-vdW-DF2 single point on a slab in our DFT code, with a search for lower electronic states, 3 runs (87 to 90 atoms): 24 to 279 s each on 16 vCPUs (AMD EPYC).", "r²SCAN+rVV10 single point on a slab in our DFT code, with a search for lower electronic states, 2 runs (87 to 90 atoms): 109 to 159 s each on 16 vCPUs (AMD EPYC).", "optB88-vdW single point on a slab in our DFT code, with a search for lower electronic states, 2 runs (87 to 90 atoms): 45 to 57 s each on 16 vCPUs (AMD EPYC).", "RPBE single point on a slab in our DFT code, with a search for lower electronic states, 2 runs (87 to 90 atoms): 39 to 59 s each on 16 vCPUs (AMD EPYC).", "searches for saddles and their ends with a learned potential, and not DFT (90 atoms): 18 s on one shared H100.", "rev-vdW-DF2 force constants of an adsorbate by finite differences in our DFT code (90 atoms): 294 s on 16 vCPUs (AMD EPYC)."]}